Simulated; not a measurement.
{"formula": "Ca2Cu6P5", "space_group": "I4/mmm", "property": "optical response and colour of a metal", "method": {"name": "r²SCAN", "program": "dft", "known_error": "In our tests on 21 metals, its reflectance near 633 nm missed the measured one by 4 percentage points in the median, but by 19 to 28 in copper, TiN and AuAl₂, and in an earlier test by 38 in VN."}, "notes": ["The spectrum is that of independent particles, without local fields or spin–orbit coupling. The free electrons' damping isn't calculated, but taken as 0.1 eV. The transitions between bands are smeared by 0.1 eV, and their lifetimes, which would smooth peaks and dips, are left out.", "A reflectance is a flat surface's at normal incidence, and the colour is that of its mirror reflection in daylight. They and ε are means over polarisations. The film is free-standing and has that mean ε, and the sunlight is AM1.5G. The sphere is far smaller than the wavelength, and a value for a range is a mean over photon energy.", "r²SCAN puts the filled d bands of Cu too high, so any transitions from them begin too low, in a true metal by some tenths of an eV.", "The lowest plasmon is taken as the first energy at which ε₁ rises through zero with an ε₂ under 2, or under 5 if that zero is sharp. The strongest peak of energy loss can lie far higher. Over 8 eV ε₁ often grazes zero, so the plasmon can be many eV wide, and another zero could have counted. Its energy hasn't been tested against measurement."], "structure": {"cell": {"a": 3.984, "c": 24.503}, "sites": [["Ca", "4e", 0, 0, 0.149], ["Cu", "4d", 0, 0.5, 0.25], ["Cu", "8g", 0, 0.5, 0.0536], ["P", "2a", 0, 0, 0], ["P", "4e", 0, 0, 0.3024], ["P", "4e", 0, 0, 0.3944]], "relaxed_in": "r²SCAN", "starting_structure": "a calculated one from the Materials Project"}, "values": {"unscreened_plasma_energy_of_free_electrons_eV": 3.11, "least_unscreened_plasma_energy_over_polarisations_eV": 2.38, "polarisation_of_plasmon_and_onset": "across c", "lowest_plasmon_eV": 17.65, "interband_onset_eV": null, "reflectance_percent": {"450 nm": 43, "550 nm": 42, "633 nm": 37, "650 nm": 37}, "permittivity_at_633_nm": {"ε1": 10, "ε2": 10}, "interband_ε2": {"0.5 eV": 35, "0.75 eV": 10, "1 eV": 5.0, "1.25 eV": 7.6, "1.5 eV": 11, "2 eV": 11, "3 eV": 12, "5 eV": 8.6}, "colour_CIELAB": {"L*": 70, "a*": -3, "b*": -2, "C*": 4}, "sunlight_absorbed_by_an_opaque_piece_percent": 58, "daylight_through_a_10_nm_film_percent": 33, "width_of_hyperbolic_range_eV": 0.0, "absorption_of_a_small_sphere_in_water_um2_per_um3": {"400 to 700 nm": 10, "700 to 1350 nm": 8.0}, "mean_interband_ε2_from_800_to_2500_nm": 11}, "ground_state": {"method": "r²SCAN", "program": "dft", "energy_above_hull_meV_per_atom": 1, "magnetic_order": "none"}, "notes_on_the_results": {"notes": ["The free electrons' plasma energy is 3.11 eV (3.4 across c and 2.4 along c). The plasmon is given for light polarised across c, where the crystal conducts best. That polarisation's ε₁ first rises through zero at 1.09 eV, but with an ε₂ of 5.3 that is too damped to count as a plasmon. The lowest zero that is sharp, or has little loss, is the plasmon at 17.65 eV.", "Up to 8 eV, the mean ε₂ of the transitions between bands has local peaks of 13 at 3.3 eV and 7.8 at 7.0 eV. For light polarised across c, the ε₂ of the transitions between bands is already over 1 at 0.3 eV, the lowest energy that is looked at, so no onset is given. A clear window, in which it stays under 1 just above the plasmon, is looked for only where the plasmon lies under 5 eV.", "At 633 nm, by axis, ε is 10 + 6.1i across c and 9.6 + 18i along c. Depending on the polarisation, it reflects 32% across c and 47% along c, a contrast of 15 points.", "Between 0.5 and 5 eV, a small sphere of it in water absorbs with its most prominent peak at 0.99 eV, where its cross-section for each volume is 15 μm² per μm³ and ε is −3.4 + 6.0i for the polarisation that absorbs most. By 5 eV that cross-section has risen further, to 55. The sphere's plasmon needs ε₁ near −3.5 and a small ε₂.", "From 3.71 eV to 4.99 eV, ε₁ is negative for one polarisation and positive for another, and that is the widest of several such stretches. But to count as hyperbolic it has to be larger in size than ε₂ in both, and no such range is 0.05 eV wide. Within that stretch it comes nearest at 4.08 eV, where ε is 2.7 + 12i across c and −1.3 + 9.5i along c."]}, "run_times": {"this_property": ["r²SCAN single point with independent-particle optics (13 atoms, 324 k-points, 70 empty bands): 22 min on 4 vCPUs (AMD EPYC)."]}}